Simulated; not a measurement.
{"formula": "HoPdSn", "space_group": "P-62m", "property": "Bader charges", "method": {"name": "r²SCAN, with Bader's analysis of the density", "program": "our DFT code", "known_error": "In our tests on ten compounds of lanthanides with 4f in the core, our DFT code's charge on the lanthanide was 0.03 to 0.08 e higher than VASP's, and no other element's differed by more."}, "notes": ["Sites are numbered by element in the order of the structure's list, and are given only where an element's atoms differ by 0.05 e or more.", "A Bader charge is not an oxidation state: in a salt it's usually smaller, and in an alloy it also counts how the atoms share the space.", "Our own script averages the atoms' charges, and gives any maximum of the density on a bond between two like atoms of a non-metal or metalloid to those atoms.", "Electrons between the atoms, as in an electride, count as an atom's unless the density has a maximum there.", "The values leave out spin–orbit coupling.", "The remaining notes are on the crystal's structure and ground state.", "Ho is calculated as trivalent, with its 4f electrons held in the core, so their moment and levels are left out. Its PAW file is pslibrary's, regenerated with an added f projector that was set by agreement with VASP.", "The ground state's values with spin–orbit coupling are our DFT code's without it, plus the changes that VASP finds in r²SCAN, since our DFT code can't add it with our PAW files that hold 4f electrons in the core."], "values": {"mean_charges_e": {"Ho": 1.6, "Pd": -1.31, "Sn": -0.29}, "charges_of_unlike_sites_e": {"Pd1": -1.09, "Pd2": -1.42}, "mean_basin_volumes_Å3": {"Ho": 16.6, "Pd": 23.4, "Sn": 24.1}}, "structure": {"cell": {"a": 7.464, "c": 3.982}, "sites": [["Ho", "3f", 0.4071, 0, 0], ["Pd", "1a", 0, 0, 0], ["Pd", "2d", "1/3", "2/3", 0.5], ["Sn", "3g", 0.7418, 0, 0.5]], "relaxed_in": "r²SCAN", "starting_structure": "a calculated one from the Open Quantum Materials Database"}, "ground_state": {"method": "r²SCAN", "program": "our DFT code", "energy_above_hull_meV_per_atom": 0, "magnetic_order_without_4f_moments": "none"}, "run_times": {"this_property": ["Our DFT code, r²SCAN single point with Bader charges (9 atoms, 637 k-points): 41 s on 4 vCPUs (AMD EPYC)."]}}